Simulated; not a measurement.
{"subject": "BP with Se on 1.56% of the P sites (6.7×10²⁰ cm⁻³)", "series": ["Dopants on 1.56% of the P sites of BP (6.7×10²⁰ cm⁻³)", "Se on P in BP"], "host": {"name": "BP", "space_group": "F-43m", "conventional_vectors_ang": {"a": [4.536, 0.0, 0.0], "b": [0.0, 4.536, 0.0], "c": [0.0, 0.0, 4.536]}, "about": "Its lattice was relaxed beforehand in our DFT code, with r²SCAN.", "conduction_edge_at": "0.82 of the way from Γ to X", "valence_edge_at": "Γ"}, "cell": {"about": "One neutral dopant in a periodic cell with the undoped lattice, so the dopants form an ordered array, all of them substitutional, with no pairs, clusters or compensating defects. It doesn't show whether so much can be dissolved, or how much of it would be active in a real sample. In particular, one neutral dopant can't form a negative DX centre by taking another's electron.", "formula": "B64P63Se", "nearest_dopants_apart_ang": 12.8, "vectors_ang": [[0.0, 9.072, 9.072], [9.072, 0.0, 9.072], [9.072, 9.072, 0.0]]}, "structure": {"method": "r²SCAN in VASP 6.6.1 (our patched build), on a k-mesh of 3×3×3, through Γ, with our own optimiser. PBEsol first relaxed 6 starts with no symmetry in a cell of 64 atoms: the dopant on its site, with its neighbours moved out or in, with a bond broken in either of two ways, and shaken. r²SCAN then relaxed the lowest few there, each with the symmetry that it nearly had, and the best once more with no symmetry and a bond stretched. The lowest, and up to three others that might be lower at this concentration, were then relaxed in this cell. A form with less symmetry is taken only if it's lower by about 0.03 eV. In r²SCAN, a dopant whose valence differs from the replaced atom's began with a moment, and unless one is given lost it, or was lower without it. A hybrid's own relaxation, which wasn't run, might trap a carrier that this leaves free.", "site": "P site, beside 4 B", "point_group": "-43m", "keeps_the_site's_symmetry": true, "dopant's_move_ang": 0.0, "bonds_ang": ["B 2.076", "B 2.076", "B 2.076", "B 2.076"], "the_replaced_atom's_bonds_ang": ["B 1.964", "B 1.964", "B 1.964", "B 1.964"], "atoms_near_the_dopant_ang": ["Se 0.000 0.000 0.000", "B 1.199 1.199 -1.199", "B -1.199 -1.199 -1.199", "B 1.199 -1.199 1.199", "B -1.199 1.199 1.199", "P 2.285 2.285 0.006", "P -2.285 -2.285 0.006", "P 2.285 0.006 2.285", "P -0.006 -2.285 2.285", "P -2.285 0.006 -2.285", "P -0.006 2.285 -2.285", "P 0.006 2.285 2.285", "P 0.006 -2.285 -2.285", "P 2.285 -0.006 -2.285", "P 2.285 -2.285 -0.006", "P -2.285 -0.006 2.285", "P -2.285 2.285 -0.006", "B 1.133 -1.133 -3.408", "B 3.408 -1.133 -1.133", "B 1.133 -3.408 -1.133", "B 3.408 1.133 1.133", "B -1.133 -3.408 1.133", "B -1.133 1.133 -3.408", "B 1.133 3.408 1.133", "B -3.408 -1.133 1.133", "B -1.133 -1.133 3.408", "B 1.133 1.133 3.408", "B -1.133 3.408 -1.133", "B -3.408 1.133 -1.133"]}, "lattice_strain": {"method": "r²SCAN in VASP 6.6.1 (our patched build): the doped cell's stress, less the undoped cell's and corrected for the plane waves' cutoff and the forces left on its atoms, over the host's stiffness. This is the strain that would free the cell, to first order, averaged over the dopant's orientations. It includes the free carriers' own effect. The bands below are at the undoped lattice, and the gap's further change is the undoped host's under this strain, in r²SCAN.", "known_error": "Against measured lattices, for 17 dopants in Si, Ge, diamond, GaAs, GaSb and two oxides, the median error in the strain over the dopants' density was 0.25 Å³, or 9%, with every sign right, which passed our check. In those oxides, Nb's in SrTiO₃ was 1% too large, and Sn's in In₂O₃ 37% too small. It has no layered host.", "mean_linear_strain_percent": 0.089, "linear_strain_over_the_dopants'_density_ang3": 1.34, "gap's_further_change_eV": 0.004}, "bands": {"method": "Each method is a self-consistent run in VASP 6.6.1 (our patched build) on the structure above, with a Gaussian smearing of 0.08 eV and no spin–orbit coupling. Our own script unfolds its orbitals by projecting them on the host's Bloch states. A doped cell's band edge is where most of the weight of the host's edge state has gone, so the dopant's own states may lie in the gap beyond it. Where the dopant splits degenerate states, an edge or valley is the mean of those that fold onto one k-point of the cell. Changes are from the same cell with no dopant, and an edge's own shift is against the mean potential at the cores of the host's atoms beyond the dopant's neighbours. A share on an atom is that of the weight within all the atoms' spheres. Carriers count as free where over half of their orbital (or 35%, if that gives a whole number of them) lies on the host's few states nearest the edge, or nearly all on its nearest dozen, and the edge itself holds some. Two filled orbitals that share one such state evenly count as one. The plane waves reach 330 eV, with the PAW files B_GW, P_GW and Se_GW. The undoped host's Fermi surface for that many carriers comes from fine k-meshes of its primitive cell, in the same method, at 0 K, and gives the rigid bands' values. The unfolded band's shift and slope at 2 pairs of k-points then give the values with the dopant, and those with the same carriers in a uniform background in its place. Those points lie away from the array's Bragg planes, on HSE06's surface for the nearest of 0.5, 1, 2 or 3 carriers in the cell. An ordered array also slows an orbital just by mixing in the host's states that it folds nearby, as a random alloy wouldn't. So the slope is divided by that which the same mixture of up to 14 of the nearest would have in the rigid bands. The Fermi level and the edges keep the array's repulsion between those states, except among nearly level ones, whose mean is taken. The optical mass is ne²/ε₀ωp², with ωp unscreened, so a measured plasma edge lies lower by about √ε∞. It has no enhancement by phonons. None of these functionals has the carriers' dynamical screening, which narrows a real doped crystal's gap, and only the hybrid has part of their exchange. The array folds host states near the conduction edge onto each other, and the dopant's self-consistent potential mixes them. The scattering potential is the root-mean-square matrix element between those that first become nearly level, about 0.04 eV from the edge and 0.69 Å⁻¹ apart, times the cell's volume. Where a second band is nearly level at the same wavevector, the mean includes the element with it too, which may be zero by symmetry. In the Born approximation the rate of scattering between them goes as its square. It isn't a mobility, and says nothing of scattering between other states. It's left out where the dopant mixes them strongly with further levels.", "known_error": "The masses missed our check against measured plasma energies: for 10 pairs of host and dopant, HSE06's median error was 32%, and the meta-GGAs' 19 to 34%. In HSE06, Mo in In₂O₃ got no mass, and counts as a miss. P in Ge was within 1%, Sn in In₂O₃ about 10% too light, C in GaAs 45% too heavy, and Nb in SrTiO₃ 65% too light. Two labs' masses for Al in ZnO themselves differ by a factor of 1.8. The rise of the absorption edge, or of the Fermi level over the valence edge, missed our check: for 10 donors in oxides and GaN, HSE06's was always above the measured one, by a median of 0.24 eV, or 82%, and the meta-GGAs' by 0.23 to 0.29 eV. It had the right order in 39 of the 41 pairs of one lab's samples that differ by over 0.05 eV. The gap's narrowing by carriers missed our check: for Si in β-Ga₂O₃ and Zn in GaAs, HSE06 gave only about 12% of that inferred from measurements, and the meta-GGAs about 5%. In our tests on F in ZnO and Al in Si, a cutoff of 620 eV with finer grids moved the meta-GGAs' change of gap, Fermi level and mass by at most 1%. For Al in 54 atoms of Si, a finer k-mesh moved HSE06's by 3%, 1% and under 1%. The array's shape matters. For 147 dopants in two shapes of cell, scaled to one concentration, r²SCAN's change of gap differed by a median of 0.012 eV (28% of it), and for one in ten by over 0.04 eV, or more than its own size. Between two shapes of cell, for 120 donors and acceptors in r²SCAN, the dopant's effect on the Fermi level differed by a median of 0.006 eV (2% of its depth), and for one in ten by over 0.04 eV (9%). Its effect on the mass differed by under 4% of the mass for nine in ten.", "HSE06, a screened hybrid": {"k_mesh": "2×2×2, through Γ", "spin": "It was run without spin.", "outcome": "Each dopant gives 1 free electron to the host's conduction band, or 6.7×10²⁰ cm⁻³.", "undoped_gap_eV": 1.963, "gap_change_eV": -0.036, "conduction_edge": {"shift_eV": -0.071, "weight_kept_percent": 98, "on_the_dopant_percent": 2.3}, "valence_edge": {"shift_eV": -0.035, "weight_kept_percent": 99, "on_the_dopant_percent": 0.6}, "free_electrons": {"with_the_dopant": {"fermi_level_above_the_conduction_edge_eV": 0.194, "fermi_level_above_the_valence_edge_eV": 2.12, "optical_mass_in_electron_masses": 0.375, "unscreened_plasma_energy_eV": 1.57}, "undoped_in_a_uniform_background": {"gap_change_eV": -0.021, "fermi_level_above_the_conduction_edge_eV": 0.201, "optical_mass_in_electron_masses": 0.366, "unscreened_plasma_energy_eV": 1.59}, "undoped_with_rigid_bands": {"fermi_level_above_the_conduction_edge_eV": 0.2, "optical_mass_in_electron_masses": 0.368, "unscreened_plasma_energy_eV": 1.58, "states_at_the_fermi_level_per_eV_cm3": 5.2e+21}}, "band_at_the_fermi_surface": {"slope_over_the_undoped_band's": 0.98, "at_each_pair_of_k_points": [0.98, 0.99], "with_only_the_seven_nearest_put_down_to_the_array": 0.98, "with_the_array's_own_slowing": 0.94, "weight_kept_percent": 93, "on_the_dopant_percent": 3.0, "mostly_in_its_shell": "s", "on_the_replaced_atom_when_undoped_percent": 1.0}, "scattering_potential_for_electrons_eV_ang3": 6.0}, "r²SCAN, a meta-GGA": {"k_mesh": "6×6×6, through Γ", "spin": "It was run without spin.", "outcome": "Each dopant gives 1 free electron to the host's conduction band, or 6.7×10²⁰ cm⁻³.", "undoped_gap_eV": 1.411, "gap_change_eV": -0.019, "conduction_edge": {"shift_eV": -0.054, "weight_kept_percent": 98, "on_the_dopant_percent": 2.2}, "valence_edge": {"shift_eV": -0.035, "weight_kept_percent": 99, "on_the_dopant_percent": 0.6}, "free_electrons": {"with_the_dopant": {"fermi_level_above_the_conduction_edge_eV": 0.187, "fermi_level_above_the_valence_edge_eV": 1.579, "optical_mass_in_electron_masses": 0.383, "unscreened_plasma_energy_eV": 1.55}, "undoped_in_a_uniform_background": {"gap_change_eV": -0.005, "fermi_level_above_the_conduction_edge_eV": 0.193, "optical_mass_in_electron_masses": 0.374, "unscreened_plasma_energy_eV": 1.57}, "undoped_with_rigid_bands": {"fermi_level_above_the_conduction_edge_eV": 0.193, "optical_mass_in_electron_masses": 0.374, "unscreened_plasma_energy_eV": 1.57, "states_at_the_fermi_level_per_eV_cm3": 5.2e+21}, "rigid_bands'_change_with_spin_orbit_coupling": {"fermi_level's_depth_eV": 0.0, "optical_mass_percent": 0}}, "band_at_the_fermi_surface": {"slope_over_the_undoped_band's": 0.98, "at_each_pair_of_k_points": [0.97, 0.98], "with_only_the_seven_nearest_put_down_to_the_array": 0.97, "with_the_array's_own_slowing": 0.94, "weight_kept_percent": 93, "on_the_dopant_percent": 2.9, "mostly_in_its_shell": "s", "on_the_replaced_atom_when_undoped_percent": 1.0}, "scattering_potential_for_electrons_eV_ang3": 5.0}, "TASK, a meta-GGA made for band gaps": {"k_mesh": "6×6×6, through Γ", "spin": "It was run without spin.", "outcome": "Each dopant gives 1 free electron to the host's conduction band, or 6.7×10²⁰ cm⁻³.", "undoped_gap_eV": 1.479, "gap_change_eV": -0.017, "conduction_edge": {"shift_eV": -0.056, "weight_kept_percent": 99, "on_the_dopant_percent": 2.0}, "valence_edge": {"shift_eV": -0.038, "weight_kept_percent": 99, "on_the_dopant_percent": 0.6}, "free_electrons": {"with_the_dopant": {"fermi_level_above_the_conduction_edge_eV": 0.194, "fermi_level_above_the_valence_edge_eV": 1.656, "optical_mass_in_electron_masses": 0.356, "unscreened_plasma_energy_eV": 1.61}, "undoped_in_a_uniform_background": {"gap_change_eV": -0.01, "fermi_level_above_the_conduction_edge_eV": 0.199, "optical_mass_in_electron_masses": 0.35, "unscreened_plasma_energy_eV": 1.62}, "undoped_with_rigid_bands": {"fermi_level_above_the_conduction_edge_eV": 0.199, "optical_mass_in_electron_masses": 0.35, "unscreened_plasma_energy_eV": 1.62, "states_at_the_fermi_level_per_eV_cm3": 4.9e+21}}, "band_at_the_fermi_surface": {"slope_over_the_undoped_band's": 0.98, "at_each_pair_of_k_points": [0.98, 0.99], "with_only_the_seven_nearest_put_down_to_the_array": 0.98, "with_the_array's_own_slowing": 0.95, "weight_kept_percent": 95, "on_the_dopant_percent": 2.5, "mostly_in_its_shell": "s", "on_the_replaced_atom_when_undoped_percent": 1.0}, "scattering_potential_for_electrons_eV_ang3": 6.0}, "LAK, a meta-GGA made for gaps and bonding": {"k_mesh": "6×6×6, through Γ", "spin": "It was run without spin.", "outcome": "Each dopant gives 1 free electron to the host's conduction band, or 6.7×10²⁰ cm⁻³.", "undoped_gap_eV": 1.768, "gap_change_eV": -0.023, "conduction_edge": {"shift_eV": -0.058, "weight_kept_percent": 98, "on_the_dopant_percent": 2.4}, "valence_edge": {"shift_eV": -0.035, "weight_kept_percent": 99, "on_the_dopant_percent": 0.6}, "free_electrons": {"with_the_dopant": {"fermi_level_above_the_conduction_edge_eV": 0.181, "fermi_level_above_the_valence_edge_eV": 1.926, "optical_mass_in_electron_masses": 0.385, "unscreened_plasma_energy_eV": 1.55}, "undoped_in_a_uniform_background": {"gap_change_eV": -0.005, "fermi_level_above_the_conduction_edge_eV": 0.188, "optical_mass_in_electron_masses": 0.375, "unscreened_plasma_energy_eV": 1.57}, "undoped_with_rigid_bands": {"fermi_level_above_the_conduction_edge_eV": 0.188, "optical_mass_in_electron_masses": 0.376, "unscreened_plasma_energy_eV": 1.57, "states_at_the_fermi_level_per_eV_cm3": 5.4e+21}}, "band_at_the_fermi_surface": {"slope_over_the_undoped_band's": 0.98, "at_each_pair_of_k_points": [0.97, 0.98], "with_only_the_seven_nearest_put_down_to_the_array": 0.97, "with_the_array's_own_slowing": 0.94, "weight_kept_percent": 93, "on_the_dopant_percent": 3.1, "mostly_in_its_shell": "s", "on_the_replaced_atom_when_undoped_percent": 1.0}, "scattering_potential_for_electrons_eV_ang3": 2.0}, "agreement": "The methods agree on the number of free carriers. At the undoped lattice the gap narrows in HSE06, r²SCAN, TASK and LAK. Against the rigid bands', the optical mass changes by no more than 8% in HSE06, r²SCAN, TASK and LAK."}, "run_times": ["PBEsol relaxation of a doped cell in VASP, 6 runs (64 atoms): 90 to 271 s each on 8 vCPUs (AMD EPYC, Intel Xeon).", "r²SCAN relaxation of a doped cell in VASP, 2 runs (64 to 128 atoms): 210 to 459 s each on 16 vCPUs (AMD EPYC).", "r²SCAN relaxation of a doped cell in VASP (64 atoms): 572 s on 32 vCPUs (AMD EPYC).", "r²SCAN bands of the doped cell in VASP (128 atoms): 925 s on 32 vCPUs (Intel Xeon).", "r²SCAN stress of the doped cell in VASP (128 atoms): 1,413 s on 32 vCPUs (AMD EPYC).", "r²SCAN stress of the undoped cell in VASP (128 atoms): 1,721 s on 32 vCPUs (AMD EPYC).", "r²SCAN bands of the undoped cell in VASP (128 atoms): 1,613 s on 32 vCPUs (AMD EPYC).", "r²SCAN bands of the undoped cell with carriers in a uniform background in VASP (128 atoms): 2,878 s on 32 vCPUs (Intel Xeon).", "TASK bands of the doped cell in VASP (128 atoms): 1,139 s on 32 vCPUs (AMD EPYC).", "TASK bands of the undoped cell in VASP (128 atoms): 933 s on 32 vCPUs (Intel Xeon).", "TASK bands of the undoped cell with carriers in a uniform background in VASP (128 atoms): 827 s on 32 vCPUs (Intel Xeon).", "LAK bands of the doped cell in VASP (128 atoms): 926 s on 32 vCPUs (Intel Xeon).", "LAK bands of the undoped cell in VASP (128 atoms): 887 s on 32 vCPUs (Intel Xeon).", "LAK bands of the undoped cell with carriers in a uniform background in VASP (128 atoms): 660 s on 32 vCPUs (AMD EPYC).", "HSE06 bands of the doped cell in VASP (128 atoms): 3,620 s on 32 vCPUs (AMD EPYC).", "HSE06 bands of the undoped cell in VASP (128 atoms): 8,544 s on 32 vCPUs (AMD EPYC).", "HSE06 bands of the undoped cell with carriers in a uniform background in VASP (128 atoms): 6,929 s on 32 vCPUs (Intel Xeon)."]}